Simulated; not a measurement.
{"series": "Permittivity and gap: rock-salt MO with 2 Ca for M in 16 formula units, with its cations in a quasi-random order, stress-free", "what_changes": "M", "about": "These values are gathered from the members' own records, and the series may have further members that aren't given here. A pair of members is compared in the methods that have both. The methods disagree on it if two put it in opposite orders, each by more than any stated margin, and it's otherwise too close to tell if one is within that margin. Signs are counted likewise. A percentage is null where the mean size is within the margin. Agreement between methods doesn't show that they're right.", "quantities": [{"quantity": "1000 over the mean static permittivity"}, {"quantity": "the permittivity between fields of ±1 MV/cm along the most polarisable axis", "methods_and_checks": ["DFT in VASP at 0 K, in small ordered cells, from structures that the learned potential PET-MAD proposed. Each functional has its own relaxations. For such cells it has no check against measurements. A doped cell is one arrangement in one shape of cell, either of which can decide the sign of a change."], "agreement": {"margin": 2.8, "all methods": {"on_each_pair's_order": {"agree": 1, "disagree": 0}}}}, {"quantity": "the gap, in eV", "methods_and_checks": ["DFT in VASP at 0 K, in small ordered cells, from structures that the learned potential PET-MAD proposed. Each functional has its own relaxations, but for the hybrids and any G₀W₀, which are on the r²SCAN+rVV10 structures. Of the checks against measurements that bear on such cells, HSE06 passed 1 and missed none, as the members' records say. A doped cell is one arrangement in one shape of cell, either of which can decide the sign of a change."], "agreement": {"margin": 0.02, "all methods": {"on_each_pair's_order": {"agree": 1, "disagree": 0}}}}]}